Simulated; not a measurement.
{"formula": "Sr3B2S6", "space_group": "C2/c", "property": "point defect", "of": {"defect": "Li on Sr's site", "site": ["Sr", "4e", 0, 0.0192, 0.25]}, "method": {"name": "HSE06 supercell at one k-point, with the atoms held where r²SCAN left them after a search in PBEsol, and corrected for its size", "program": "VASP 6.6.1, with our DFT code for the band gap and the permittivities, and pydefect 0.10.1 for the correction", "known_error": "Only two deep acceptors' levels were checked, which were 0.06 and 0.13 eV deeper than measured; it binds localised holes less deeply than our study in r²SCAN, by up to 2 eV in the widest gaps."}, "notes": ["Charges from +1 to −1 were calculated, in a supercell of 66 atoms whose images lie 10.2 Å apart. There, at one mean-value k-point, away from Γ, VASP relaxed eleven defect structures with PBEsol, and then, with r²SCAN, the best at each charge that the defect held. A relaxation stops, often at its first step in the second functional, once it is predicted to gain under 4 meV more in the first or 8 meV in the second, and that gain is counted. One that runs out of steps may have up to 50 meV left. The size correction (after Kumagai and Oba) uses a static permittivity of 8.8 to 9.2 by axis. Of two sites it is on the one that is lowest at a charge of −1, by 0.07 eV in PBEsol. Its other charges were started only there, and on another site its levels may differ.", "This Li has no valence electron left to give once the defect's charge is −1, so at +1 the further holes are on the host's atoms. Only the nearest neighbours are listed, so longer bonds may be left out.", "The remaining notes are on the crystal's structure and ground state.", "The gap in r²SCAN is typically 20 to 30% too narrow, by our tests."], "caution": "Some of these results are doubtful; see the notes after them.", "structure": {"cell": {"a": 10.241, "b": 6.646, "c": 15.512, "beta": 102.3}, "sites": [["Sr", "4e", 0, 0.0192, 0.25], ["Sr", "8f", 0.1628, 0.4862, 0.5868], ["B", "8f", 0.1386, 0.3967, 0.8649], ["S", "8f", 0.0744, 0.2027, 0.9294], ["S", "8f", 0.111, 0.3416, 0.3923], ["S", "8f", 0.2218, 0.3069, 0.7801]], "relaxed_in": "r²SCAN", "starting_structure": "a measured one from the Crystallography Open Database"}, "values": {"host_band_gap_eV": 3.3, "stable_charges": null, "transition_levels": [{"charges": "+1/-1", "above_valence_band_eV": null, "below_conduction_band_eV": null}]}, "ground_state": {"method": "r²SCAN", "program": "our DFT code", "energy_above_hull_meV_per_atom": 0, "magnetic_order": "none"}, "notes_on_the_results": {"notes": ["VASP then ran HSE06 on four of the defect's structures and on the perfect cell, with the atoms held. Those are the states that were stable in r²SCAN or might become so, and the hybrid hasn't tested any other charge. The valence-band top is the perfect cell's highest level, moved by r²SCAN's step from its k-point to the true top, and the gap of 3.3 eV is HSE06's by our DFT code.", "As the Fermi level rises through the gap, the defect's charge seems to go from +1 to −1. (+1/−1) isn't settled: at a charge of 0, the study in r²SCAN, with self-interaction taken out, traps its hole, and the hybrid binds it less than that study does, and by under 0.6 eV if at all, on a structure from that study. Whatever that state's energy, the charges +1 and −1 cross 0.56 eV above the valence-band top and 2.74 eV below the conduction-band bottom, so the acceptor level is at least that deep. The charge of +1 may not be stable at all, since the state at a charge of 0 may lie lower.", "Counting from the valence-band top, the study from r²SCAN's energies, in the same gap, has (+1/0) unsettled at 0.15 eV; (0/−1) at 0.83 eV. That study's energy at a charge of 0 isn't plain r²SCAN's, whose self-interaction tends to spread a carrier. The trapped hole's energy is taken from its orbital, as calculated in the same structure without that carrier.", "At a charge of −1, it has 3 S at 2.49 to 2.52 Å and 2 B at 3.27 to 3.41 Å, where Sr had 8 S at 3.10 to 3.20 Å and 2 B at 3.43 Å (of which 5 S are now 3.33 to 4.42 Å away), and lies 1.2 Å off the site. At a charge of +1, it has 4 S at 2.57 to 2.96 Å and 2 B at 2.90 to 3.61 Å, where Sr had 8 S at 3.10 to 3.20 Å and 2 B at 3.43 Å (of which 4 S are now 3.37 to 3.91 Å away), and lies 0.6 Å off the site, and one S atom has moved 1.5 Å away from the defect's site, and two S have formed a bond of 2.14 Å.", "With self-interaction taken out, the study in r²SCAN traps a hole 0.83 eV from the valence-band top, at a charge of 0. Methods can differ by half an eV or more on such a carrier, even on one structure.", "These further numbers aren't settled. A state at a charge of 0 isn't counted, since a carrier is bound less than in r²SCAN with its self-interaction taken out. If it is counted, then by HSE06's own states, at +1, 0 and −1, the metastable (0/−1) lies 0.41 eV above the valence-band top.", "HSE06 often makes so wide a gap too narrow, by a few tenths of an eV or, in the widest, by over 2 eV, so levels may lie further from one edge or both than is given, and one just inside the true gap may be missed."]}, "run_times": {"this_property": ["Our DFT code, r²SCAN single point (22 atoms, 24 k-points): 12 s on 4 vCPUs (AMD EPYC).", "Our DFT code, HSE06 single point with band energies (22 atoms, 30 k-points, bands at 4 k-points): 2.3 min on 32 vCPUs (AMD EPYC).", "Our DFT code, r²SCAN single point with band energies (22 atoms, 36 k-points, bands at 4 k-points): 18 s on 4 vCPUs (AMD EPYC).", "Our DFT code, r²SCAN DFPT Γ-point phonons, permittivity and Born charges with their ground state (22 atoms, 32 k-points, further k-points of its own for the field's response): 81 s on 16 vCPUs (AMD EPYC).", "pydefect, finite-size charge corrections, 25 runs: 2 to 5 s each on 4 vCPUs (AMD EPYC), summing to 73 s.", "Its runs, timed or not, include those on the perfect crystal, and the semilocal search for the defect's structures."]}}